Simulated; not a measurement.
{"formula": "SrNbO2N", "space_group": "Ima2", "property": "Seebeck coefficient against doping and temperature", "of": {"carriers": "electrons"}, "method": {"name": "Boltzmann equation at a constant relaxation time, on HSE06's bands with spin–orbit coupling, as our own script fitted them to its levels and r²SCAN's", "program": "The DFT code and BoltzTraP2 26.3.1", "known_error": "In our only tests with gaps over 1 eV in r²SCAN, on three oxides and TiCoSb, whose gaps reach 2.2 eV, it fell short of all 14 measured coefficients, typically by a third."}, "notes": ["BoltzTraP2 interpolated the bands from 472 k-points that symmetry leaves distinct, and misses further points near the edges by about 1 meV.", "Each mass is that of one parabolic band with as many electrons and the same conductivity or Seebeck coefficient.", "The values without an axis are for grains of all orientations side by side.", "While one sign of carrier conducts, the coefficient depends on how the relaxation time changes with energy, and not on its length. The second set of values has scattering in proportion to the density of states, which in doped crystals missed measurements by more, nearly always falling short, and sometimes had the wrong sign.", "Doping only moves the Fermi level in the static crystal's bands, which is crude at 10²¹ per cm³. Phonon drag and polarons are left out, and whether the crystal can be so doped or so heated isn't calculated.", "The remaining notes are on the crystal's structure and ground state.", "The gap in r²SCAN is typically 20 to 30% too narrow, by our tests."], "values": {"net_doping_per_cm3": [1e+18, 1e+19, 1e+20, 1e+21], "seebeck_coefficient_microvolt_per_K": {"300 K": [-424, -232, -84, -49], "600 K": [-528, -332, -161, -94], "900 K": [-611, -415, -236, -132]}, "seebeck_coefficient_with_scattering_by_density_of_states_microvolt_per_K": {"300 K": [-366, -179, -41, 5], "600 K": [-456, -261, -87, -8], "900 K": [-514, -317, -133, -31]}, "seebeck_coefficient_by_axis_microvolt_per_K": {"a": {"300 K": [-426, -235, -86, -38], "600 K": [-527, -331, -157, -81], "900 K": [-602, -405, -223, -120]}, "b": {"300 K": [-422, -231, -86, -62], "600 K": [-536, -341, -176, -111], "900 K": [-634, -438, -262, -148]}, "c": {"300 K": [-420, -229, -80, -52], "600 K": [-523, -328, -158, -96], "900 K": [-608, -412, -234, -134]}}, "conductivity_over_relaxation_time_1e18_per_ohm_m_s": {"300 K": [0.048, 0.48, 4.2, 27], "600 K": [0.043, 0.42, 3.9, 27], "900 K": [0.037, 0.37, 3.5, 27]}, "conductivity_over_relaxation_time_by_axis_1e18_per_ohm_m_s": {"a": {"300 K": [0.069, 0.68, 6.3, 33], "600 K": [0.062, 0.61, 5.6, 33], "900 K": [0.053, 0.52, 4.9, 33]}, "b": {"300 K": [0.03, 0.29, 2.6, 23], "600 K": [0.027, 0.26, 2.5, 23], "900 K": [0.025, 0.25, 2.4, 24]}, "c": {"300 K": [0.047, 0.46, 3.9, 25], "600 K": [0.04, 0.39, 3.5, 25], "900 K": [0.034, 0.34, 3.2, 25]}}, "fermi_level_above_the_conduction_band_bottom_eV": {"300 K": [-0.06, 0.0, 0.12, 0.37], "600 K": [-0.19, -0.06, 0.09, 0.35], "900 K": [-0.34, -0.16, 0.04, 0.33]}, "conductivity_mass_in_electron_masses": {"300 K": [0.58, 0.59, 0.66, 1.0], "600 K": [0.66, 0.66, 0.73, 1.0], "900 K": [0.76, 0.76, 0.81, 1.0]}, "seebeck_mass_in_electron_masses": {"300 K": [0.58, 0.59, 0.63, 1.6], "600 K": [0.65, 0.66, 0.73, 1.7], "900 K": [0.83, 0.84, 0.93, 1.7]}, "highest_power_factor_over_relaxation_time_1e10_W_per_m_K2_s": {"300 K": 6.5, "600 K": 24, "900 K": 47}, "doping_at_that_power_factor_per_cm3": {"300 K": 1e+21, "600 K": 1e+21, "900 K": 1e+21}, "seebeck_coefficient_at_that_power_factor_microvolt_per_K": {"300 K": -49, "600 K": -94, "900 K": -132}, "with_a_coefficient_of_at_least_100_microvolt_per_K": {"highest_power_factor_over_relaxation_time_1e10_W_per_m_K2_s": {"300 K": 3.2, "600 K": 16}, "doping_at_that_power_factor_per_cm3": {"300 K": 4e+19, "600 K": 5e+20}, "seebeck_coefficient_at_that_power_factor_microvolt_per_K": {"300 K": -131, "600 K": -100}}, "gap_of_these_bands_eV": 2.61}, "structure": {"cell": {"a": 7.995, "b": 5.768, "c": 5.832}, "sites": [["Sr", "4a", 0, 0, 0], ["Nb", "4b", 0.25, 0.0134, 0.5003], ["O", "4a", 0, 0, 0.4517], ["O", "4b", 0.25, 0.7204, 0.6688], ["N", "4b", 0.25, 0.2218, 0.7397]], "relaxed_in": "r²SCAN", "starting_structure": "a calculated one from the Open Quantum Materials Database"}, "ground_state": {"method": "r²SCAN", "program": "dft", "energy_above_hull_meV_per_atom": 0, "magnetic_order": "none"}, "notes_on_the_results": {"notes": ["The bands are r²SCAN's, corrected by a fit to HSE06's own levels at 56 k-points. Near the edges the fit misses a point that is left out of it by about 1 meV, on average.", "The bands have a gap of 2.61 eV, against a gap of 1.88 eV in r²SCAN with spin–orbit coupling.", "Within 0.3 eV of their bottom, the conduction bands have minima at Γ (one valley).", "The highest power factor is sought among the dopings of 10¹⁷ to 10²¹ per cm³ that give the coefficient the carriers' own sign, and leave the Fermi level within 0.5 eV of the gap. At 300, 600 and 900 K it is still rising at one of those limits. At 300 and 600 K its coefficient is under 100 μV/K in size, so the carriers' own conduction of heat would leave a poor thermoelectric."]}, "run_times": {"this_property": ["r²SCAN+SOC single point with band energies, 6 runs (10 atoms, 4×4×4 k-mesh): from 9 s (bands at 16 k-points) to 27 s (bands at 125 k-points) on 16 vCPUs (AMD EPYC), summing to 1.9 min.", "r²SCAN+SOC single point with band energies, 2 runs (10 atoms, 4×4×4 k-mesh): 16 s (bands at 4 k-points) and 18 s (bands at 8 k-points) on 4 vCPUs (AMD EPYC).", "Gaussian-process model of a hybrid's correction to the bands, 3 runs: 3 to 4 s each on 4 vCPUs (AMD EPYC), summing to 10 s.", "HSE06+SOC single point with band energies, 2 runs (10 atoms, 3×3×3 k-mesh, light settings): 63 s (bands at 20 k-points) and 88 s (bands at 28 k-points) on 16 vCPUs (AMD EPYC).", "BoltzTraP2, band interpolation and Boltzmann transport (10 atoms, 14 bands, 472 irreducible k-points): 10 s on 4 vCPUs (AMD EPYC).", "BoltzTraP2, band interpolation and search for valleys (10 atoms, 14 bands, 472 irreducible k-points): 5 s on 4 vCPUs (AMD EPYC).", "Together these used 74 vCPU-minutes."]}}